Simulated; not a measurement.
{"property": "migration barrier of a dopant or an impurity", "host": "Ti", "host_structure": "hcp", "guest": "Ag", "defect": "Ag on a site of Ti, paired with a vacancy of Ti", "definition": "The highest point of the lowest path that was found on which the guest can travel without end in at least one direction, counted from the defect's lowest form (a form is a relaxed local minimum). As for diffusion in equilibrium, the path needn't pass through that form, though a guest that starts there has to get out of it first. Only paths on which the vacancy stays within 4.2 Å of the guest's site count, so the path has any way that the vacancy needs round the guest as well as their exchange. It leaves out the energy to form the vacancy.", "method": "Plane-wave PAW DFT in our DFT code, on the host's r²SCAN lattice, with the supercell fixed and all atoms free. Forms were relaxed from many starts and joined by climbing-image elastic bands, in r²SCAN at 420 eV, in 96 sites with 2×2×2 k-points. In all it took 8 relaxations and 12 bands in r²SCAN. r²SCAN's barrier is from single points on the deciding structures, at 520 eV with 4×4×3 k-points. It has no spin polarisation. There is no zero-point, thermal, spin–orbit or added dispersion term.", "known_errors": "r²SCAN missed 10 measured activation energies of solutes in Cu and Al by 0.23 eV on average (at worst 0.56 too low). No other host was checked. The search can miss a lower form or path. A second one, with other random starts and twice the effort, moved 3 of 97 barriers by over 0.1 eV. VASP, on the same structures, came within 0.02 eV of 18 r²SCAN barriers of closed-shell defects in hosts with a gap, on average, and 0.11 at worst.", "migration_barrier_eV": {"r2SCAN": 0.78}, "r2SCAN_barrier_is_for_travel": "within the (0 0 1) plane", "highest_hop_in_which_the_guest_moves": {"top_over_the_lowest_form_eV": {"r2SCAN": 0.78}, "top_over_its_own_lower_end_in_r2SCAN_as_relaxed_eV": 0.7}, "diffusion_by_thermal_vacancies": {"about": "The activation energy is the formation energy, less the binding (positive if they attract), plus the migration barrier, all in r²SCAN.", "r2SCAN_vacancy_formation_eV": 2.34, "r2SCAN_binding_of_the_lowest_pair_eV": 0.15, "r2SCAN_activation_energy_eV": 2.97}, "directions": {"about": "These are r²SCAN's as relaxed, and those by extent count from form A. Directions and planes are in the conventional cell, and stand for their equivalents, which together may span more dimensions than one path does. All but the lowest had a lighter search, and so are upper bounds.", "r2SCAN_barriers_by_extent_of_travel_eV": {"within the (0 0 1) plane": 0.78, "in all three dimensions": 0.95}}, "path": {"about": "Structures and energies here are r²SCAN's as relaxed, before the final single points, and energies count from form A. A letter stands for all of a form's copies by symmetry, and a hop may be taken either way. Up to five of the lowest forms are listed, with those on the path. Other atoms than those named may lie well off their sites.", "forms": {"A": {"r2SCAN_energy_eV": 0.0, "is": "Ag on a site of Ti, with a site of Ti empty 2.9 Å from its own. Nearest to the guest are 11 Ti at 2.84 to 2.98 Å."}, "B": {"r2SCAN_energy_eV": 0.08, "is": "Ag on a site of Ti, with a site of Ti empty 2.9 Å from its own. Nearest to the guest are 11 Ti at 2.84 to 3.00 Å."}, "C": {"r2SCAN_energy_eV": 0.16, "is": "Ag on a site of Ti, with a site of Ti empty 4.1 Å from its own. Nearest to the guest are 12 Ti at 2.85 to 2.99 Å."}}, "hops": [{"hop": 1, "between": ["A", "B"], "largest_moves": "Ti by 2.9 Å", "r2SCAN_energies_along_it_eV": [0.0, 0.13, 0.46, 0.65, 0.62, 0.44, 0.2, 0.08]}, {"hop": 2, "between": ["B", "B"], "largest_moves": "Ag by 2.8 Å", "r2SCAN_energies_along_it_eV": [0.08, 0.17, 0.55, 0.78, 0.62, 0.34, 0.16, 0.08], "is_the_highest": true}, {"hop": 3, "between": ["A", "A"], "largest_moves": "Ti by 2.9 Å", "r2SCAN_energies_along_it_eV": [0.0, 0.13, 0.4, 0.46, 0.43, 0.28, 0.09, 0.0]}], "a_sequence_of_hops_that_repeats": [1, 2, 1, 3], "at_the_highest_saddle": "Nearest to the guest are 4 Ti at 2.61 to 2.82 Å and 4 Ti at 3.07 to 3.08 Å."}, "r2SCAN_as_relaxed_by_sites_in_the_supercell_eV": {"96": 0.78}, "structures": {"about": "The cells are the host's r²SCAN ones. The atoms are those within 4.5 Å of the guest, in Å from it, as r²SCAN relaxed them. The saddle needn't lie beside the lowest form.", "space_group": "P6_3/mmc (194)", "conventional_cell_ang": [[2.935, 0.0, 0.0], [-1.468, 2.542, 0.0], [0.0, 0.0, 4.639]], "supercell_ang": [[11.742, 0.0, 0.0], [-5.871, 10.168, 0.0], [0.0, 0.0, 13.918]], "lowest_form": ["Ag 0.00 0.00 0.00", "Ti 0.06 1.70 2.27", "Ti -1.45 -0.90 2.27", "Ti 1.39 -2.53 -0.02", "Ti 2.89 0.06 -0.01", "Ti 1.48 -0.85 -2.35", "Ti -1.49 -0.83 -2.37", "Ti -0.02 1.71 -2.37", "Ti -1.52 2.54 -0.04", "Ti -2.96 0.05 -0.04", "Ti -1.47 -2.59 -0.09", "Ti 1.51 2.57 -0.09", "Ti -2.94 1.70 2.29", "Ti -0.07 -3.41 2.28", "Ti 2.92 1.77 2.28", "Ti 0.01 -3.40 -2.41", "Ti 2.95 1.69 -2.41", "Ti -2.96 1.71 -2.40"], "highest_saddle": ["Ag 0.00 0.00 0.00", "Ti -2.26 -1.30 0.00", "Ti 1.07 0.62 -2.45", "Ti 1.07 0.62 2.45", "Ti 2.44 1.41 0.00", "Ti -1.99 0.52 -2.29", "Ti -1.99 0.52 2.29", "Ti -0.54 -1.98 -2.29", "Ti -0.54 -1.98 2.29", "Ti -0.46 -3.67 0.00", "Ti -3.42 1.45 0.00", "Ti -0.53 3.02 -2.23", "Ti -0.53 3.01 2.23", "Ti 2.35 -1.97 -2.23", "Ti 2.35 -1.97 2.23", "Ti 3.85 -1.07 0.00", "Ti 1.00 3.87 0.00", "Ti 2.38 -3.72 0.00", "Ti -2.03 3.92 0.00"]}, "warnings_in_any_run_including_those_set_aside": {"cutoff_below_recommended": "The cutoff of 420 eV is below the recommended 500 eV."}, "run_times": ["a stretch of the search, which is many r²SCAN relaxations and elastic bands, in our DFT code, 2 runs (95 atoms): 4,423 to 6,146 s each on 16 vCPUs (AMD EPYC).", "r²SCAN single point, at the higher cutoff and on the finer mesh, in our DFT code, 6 runs (95 atoms): 179 to 274 s each on 16 vCPUs (AMD EPYC).", "r²SCAN relaxation and single point of a cell without the pair, in our DFT code, 3 runs (95 to 96 atoms): 350 to 453 s each on 16 vCPUs (AMD EPYC)."]}